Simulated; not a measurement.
{"material": "amorphous Hf₀.₆Be₀.₄O₁.₆ on 4H-SiC", "family": "amorphous insulators on GaN and silicon carbide", "design": {"channel": "4H-SiC", "host": "Hf", "guest": "Be", "share": 0.4, "nitrogen": 0}, "what": "one periodic stack of amorphous Hf₀.₆Be₀.₄O₁.₆ and 4H-SiC(0001), with two interfaces", "formula": "Be16Hf24C120H24O76Si120", "method": "Quenched from the melt with the learned potential PET-MAD, and partly relaxed in r²SCAN with the channel's inner planes held. The barriers use this stack's line-up, HSE06 edges for the channel, and dielectric-dependent PBE0 edges for the vibrating glass. The channel is two mirrored halves, whose backs are capped with hydrogen and face each other across a gap.", "check_against_measurements": {"summary": "Barriers for holes were compared with 18 photoemission values from three groups, mostly of simple oxides on GaN. A change of insulator within one group's values was 0.63 eV off, against 1.03 eV for predicting no change, but among the metal oxides alone it was hardly better than predicting no change. Barriers for electrons failed the same check (1.6 eV off, no better than no change), and oxynitrides, the interface's own dipole and the other properties are unchecked.", "properties": {"barrier for holes": {"bar": "missed, with an error in a change of 0.63 eV, where 0.5 was allowed and predicting no change gives 1.03", "least_change_taken_as_resolved": "0.65 eV"}}, "failed": {"barrier for electrons": "an error in a change of 1.63 eV, against a bar of 0.50 and 1.60 for predicting no change"}}, "known_limit": "Against 12 measured cases on GaN and SiC, ten of this method's conduction edges were within about 0.8 eV, as often high as low. MgO's was about 3 eV too low, and that of an oxide of Al and Ti 1.5 eV too high. So a change in the barrier for electrons between insulators was no better than predicting none.", "caveats": ["By our own rule, a cell is partly crystallised if its cations' strongest Bragg peak is over half a perfect crystal's. Glassy ones have 0.15 to 0.4 of it, and some lie between.", "The hybrid's gaps of these glasses can miss those of real films by about 2 eV either way. Silica's is 9.9 eV against a measured 8.9 (Afanas'ev and Stesmans, 2000), and MgO's barriers on GaN are 2.3 eV for holes and 0.1 for electrons, against a measured 1.2 and 2.8 (Supardan and colleagues, 2019)."], "against_photoemission": "This very pair wasn't compared. In the check's HfO₂ on 4H-SiC, the insulator's conduction edge over the channel's valence edge is 0.23 eV above one group's measured value, and the barrier for holes is 0.57 eV above one group's measured value. This design may miss by another amount.", "quench_ps": 13.8, "partly_crystallised": false, "strongest_bragg_peak_of_the_cations": 0.275, "barriers_ev": {"electrons": 0.995, "holes": 2.187}, "r2scan_gap_at_one_k_point_ev": 2.976, "largest_force_left_ev_angstrom": 0.09, "structure_from_learned_potential": {"lattice_angstrom": [[9.228, 5.328, 0.0], [-9.228, 5.328, 0.0], [0.0, 0.0, 43.552]], "sites_fractional": [["Si", 0.0005, 0.5007, 0.6292], ["Si", 0.1696, 0.8367, 0.6293], ["Si", 0.0029, 0.0079, 0.6284], ["Si", 0.1644, 0.3348, 0.6289], ["Si", 0.3363, 0.6723, 0.6283], ["Si", 0.3291, 0.1688, 0.6301], ["Si", 0.5021, 0.5044, 0.6301], ["Si", 0.6687, 0.8353, 0.6301], ["Si", 0.5014, 0.0035, 0.6284], ["Si", 0.6667, 0.3313, 0.6308], ["Si", 0.8334, 0.6641, 0.6314], ["Si", 0.8309, 0.1661, 0.6282], ["C", 0.1675, 0.6685, 0.6149], ["C", 0.3343, 0.0036, 0.6152], ["C", 0.1678, 0.1714, 0.6136], ["C", 0.3343, 0.5028, 0.6156], ["C", 0.5031, 0.8369, 0.6145], ["C", 0.5009, 0.3355, 0.6166], ["C", 0.6692, 0.6688, 0.6158], ["C", 0.8325, 0.0005, 0.6143], ["C", 0.6661, 0.1686, 0.6144], ["C", 0.8323, 0.4988, 0.6156], ["C", 0.9998, 0.8346, 0.6165], ["C", 0.9984, 0.3337, 0.6147], ["Si", 0.1667, 0.667, 0.5714], ["Si", 0.3333, 0.0008, 0.5716], ["Si", 0.1669, 0.1675, 0.571], ["Si", 0.3336, 0.5003, 0.5716], ["Si", 0.5008, 0.834, 0.5713], ["Si", 0.5003, 0.3338, 0.5722], ["Si", 0.6674, 0.6671, 0.572], ["Si", 0.8329, 0.9997, 0.5713], ["Si", 0.6665, 0.1673, 0.5712], ["Si", 0.8327, 0.4995, 0.5719], ["Si", 0.9995, 0.8331, 0.5721], ["Si", 0.9996, 0.3332, 0.5713], ["C", 0.1667, 0.5, 0.5571], ["C", 0.3333, 0.8333, 0.5571], ["C", 0.1667, 1.0, 0.5571], ["C", 0.3333, 0.3333, 0.5571], ["C", 0.5, 0.6667, 0.5571], ["C", 0.5, 0.1667, 0.5571], ["C", 0.6667, 0.5, 0.5571], ["C", 0.8333, 0.8333, 0.5571], ["C", 0.6667, 1.0, 0.5571], ["C", 0.8333, 0.3333, 0.5571], ["C", 0.0, 0.6667, 0.5571], ["C", 0.0, 0.1667, 0.5571], ["Si", 0.1667, 0.5, 0.5136], ["Si", 0.3333, 0.8333, 0.5136], ["Si", 0.1667, 1.0, 0.5136], ["Si", 0.3333, 0.3333, 0.5136], ["Si", 0.5, 0.6667, 0.5136], ["Si", 0.5, 0.1667, 0.5136], ["Si", 0.6667, 0.5, 0.5136], ["Si", 0.8333, 0.8333, 0.5136], ["Si", 0.6667, 1.0, 0.5136], ["Si", 0.8333, 0.3333, 0.5136], ["Si", 0.0, 0.6667, 0.5136], ["Si", 0.0, 0.1667, 0.5136], ["C", 0.1667, 0.6667, 0.4991], ["C", 0.3333, 0.0, 0.4991], ["C", 0.1667, 0.1667, 0.4991], ["C", 0.3333, 0.5, 0.4991], ["C", 0.5, 0.8333, 0.4991], ["C", 0.5, 0.3333, 0.4991], ["C", 0.6667, 0.6667, 0.4991], ["C", 0.8333, 0.0, 0.4991], ["C", 0.6667, 0.1667, 0.4991], ["C", 0.8333, 0.5, 0.4991], ["C", 0.0, 0.8333, 0.4991], ["C", 0.0, 0.3333, 0.4991], ["Si", 0.1667, 0.6667, 0.4558], ["Si", 0.3333, 0.0, 0.4558], ["Si", 0.1667, 0.1667, 0.4558], ["Si", 0.3333, 0.5, 0.4558], ["Si", 0.5, 0.8333, 0.4558], ["Si", 0.5, 0.3333, 0.4558], ["Si", 0.6667, 0.6667, 0.4558], ["Si", 0.8333, 0.0, 0.4558], ["Si", 0.6667, 0.1667, 0.4558], ["Si", 0.8333, 0.5, 0.4558], ["Si", 0.0, 0.8333, 0.4558], ["Si", 0.0, 0.3333, 0.4558], ["C", 1.0, 0.5, 0.4415], ["C", 0.1667, 0.8333, 0.4415], ["C", 0.0, 0.0, 0.4415], ["C", 0.1667, 0.3333, 0.4415], ["C", 0.3333, 0.6667, 0.4415], ["C", 0.3333, 0.1667, 0.4415], ["C", 0.5, 0.5, 0.4415], ["C", 0.6667, 0.8333, 0.4415], ["C", 0.5, 1.0, 0.4415], ["C", 0.6667, 0.3333, 0.4415], ["C", 0.8333, 0.6667, 0.4415], ["C", 0.8333, 0.1667, 0.4415], ["Si", 1.0, 0.5, 0.398], ["Si", 0.1667, 0.8333, 0.398], ["Si", 0.0, 0.0, 0.398], ["Si", 0.1667, 0.3333, 0.398], ["Si", 0.3333, 0.6667, 0.398], ["Si", 0.3333, 0.1667, 0.398], ["Si", 0.5, 0.5, 0.398], ["Si", 0.6667, 0.8333, 0.398], ["Si", 0.5, 1.0, 0.398], ["Si", 0.6667, 0.3333, 0.398], ["Si", 0.8333, 0.6667, 0.398], ["Si", 0.8333, 0.1667, 0.398], ["C", 0.1667, 0.6667, 0.3835], ["C", 0.3333, 0.0, 0.3835], ["C", 0.1667, 0.1667, 0.3835], ["C", 0.3333, 0.5, 0.3835], ["C", 0.5, 0.8333, 0.3835], ["C", 0.5, 0.3333, 0.3835], ["C", 0.6667, 0.6667, 0.3835], ["C", 0.8333, 0.0, 0.3835], ["C", 0.6667, 0.1667, 0.3835], ["C", 0.8333, 0.5, 0.3835], ["C", 0.0, 0.8333, 0.3835], ["C", 0.0, 0.3333, 0.3835], ["H", 0.1667, 0.6667, 0.3589], ["H", 0.3333, 0.0, 0.3589], ["H", 0.1667, 0.1667, 0.3589], ["H", 0.3333, 0.5, 0.3589], ["H", 0.5, 0.8333, 0.3589], ["H", 0.5, 0.3333, 0.3589], ["H", 0.6667, 0.6667, 0.3589], ["H", 0.8333, 0.0, 0.3589], ["H", 0.6667, 0.1667, 0.3589], ["H", 0.8333, 0.5, 0.3589], ["H", 0.0, 0.8333, 0.3589], ["H", 0.0, 0.3333, 0.3589], ["Si", 0.9951, 0.4945, 0.9995], ["Si", 0.1628, 0.833, 0.9967], ["Si", 0.0012, 0.9995, 0.0013], ["Si", 0.1678, 0.3356, 0.0009], ["Si", 0.3374, 0.6711, 0.0006], ["Si", 0.334, 0.1671, 0.9998], ["Si", 0.5003, 0.4997, 0.9996], ["Si", 0.6712, 0.8366, 0.9996], ["Si", 0.499, 0.0014, 0.9998], ["Si", 0.6638, 0.3333, 0.001], ["Si", 0.8379, 0.6671, 0.9989], ["Si", 0.8348, 0.1639, 0.9999], ["C", 0.1652, 0.6654, 0.0123], ["C", 0.3307, 0.9977, 0.0136], ["C", 0.1681, 0.1686, 0.0142], ["C", 0.3351, 0.5024, 0.0145], ["C", 0.5037, 0.8364, 0.0144], ["C", 0.4998, 0.3345, 0.015], ["C", 0.6693, 0.6674, 0.0127], ["C", 0.834, 0.9997, 0.0152], ["C", 0.6678, 0.1675, 0.0137], ["C", 0.832, 0.4993, 0.0144], ["C", 0.0, 0.8319, 0.0145], ["C", 0.9996, 0.332, 0.0147], ["Si", 0.1662, 0.6667, 0.0569], ["Si", 0.3323, 0.999, 0.0572], ["Si", 0.1671, 0.167, 0.0577], ["Si", 0.3337, 0.5004, 0.0579], ["Si", 0.5008, 0.834, 0.0578], ["Si", 0.4999, 0.3336, 0.058], ["Si", 0.6675, 0.667, 0.0571], ["Si", 0.8331, 0.9998, 0.0581], ["Si", 0.6668, 0.1668, 0.0576], ["Si", 0.8331, 0.5001, 0.0578], ["Si", 0.0001, 0.8328, 0.0576], ["Si", 0.9999, 0.3331, 0.0579], ["C", 0.1667, 0.5, 0.0721], ["C", 0.3333, 0.8333, 0.0721], ["C", 0.1667, 1.0, 0.0721], ["C", 0.3333, 0.3333, 0.0721], ["C", 0.5, 0.6667, 0.0721], ["C", 0.5, 0.1667, 0.0721], ["C", 0.6667, 0.5, 0.0721], ["C", 0.8333, 0.8333, 0.0721], ["C", 0.6667, 1.0, 0.0721], ["C", 0.8333, 0.3333, 0.0721], ["C", 0.0, 0.6667, 0.0721], ["C", 0.0, 0.1667, 0.0721], ["Si", 0.1667, 0.5, 0.1156], ["Si", 0.3333, 0.8333, 0.1156], ["Si", 0.1667, 1.0, 0.1156], ["Si", 0.3333, 0.3333, 0.1156], ["Si", 0.5, 0.6667, 0.1156], ["Si", 0.5, 0.1667, 0.1156], ["Si", 0.6667, 0.5, 0.1156], ["Si", 0.8333, 0.8333, 0.1156], ["Si", 0.6667, 1.0, 0.1156], ["Si", 0.8333, 0.3333, 0.1156], ["Si", 0.0, 0.6667, 0.1156], ["Si", 0.0, 0.1667, 0.1156], ["C", 0.1667, 0.6667, 0.1301], ["C", 0.3333, 0.0, 0.1301], ["C", 0.1667, 0.1667, 0.1301], ["C", 0.3333, 0.5, 0.1301], ["C", 0.5, 0.8333, 0.1301], ["C", 0.5, 0.3333, 0.1301], ["C", 0.6667, 0.6667, 0.1301], ["C", 0.8333, 0.0, 0.1301], ["C", 0.6667, 0.1667, 0.1301], ["C", 0.8333, 0.5, 0.1301], ["C", 0.0, 0.8333, 0.1301], ["C", 0.0, 0.3333, 0.1301], ["Si", 0.1667, 0.6667, 0.1734], ["Si", 0.3333, 0.0, 0.1734], ["Si", 0.1667, 0.1667, 0.1734], ["Si", 0.3333, 0.5, 0.1734], ["Si", 0.5, 0.8333, 0.1734], ["Si", 0.5, 0.3333, 0.1734], ["Si", 0.6667, 0.6667, 0.1734], ["Si", 0.8333, 0.0, 0.1734], ["Si", 0.6667, 0.1667, 0.1734], ["Si", 0.8333, 0.5, 0.1734], ["Si", 0.0, 0.8333, 0.1734], ["Si", 0.0, 0.3333, 0.1734], ["C", 1.0, 0.5, 0.1878], ["C", 0.1667, 0.8333, 0.1878], ["C", 0.0, 0.0, 0.1878], ["C", 0.1667, 0.3333, 0.1878], ["C", 0.3333, 0.6667, 0.1878], ["C", 0.3333, 0.1667, 0.1878], ["C", 0.5, 0.5, 0.1878], ["C", 0.6667, 0.8333, 0.1878], ["C", 0.5, 1.0, 0.1878], ["C", 0.6667, 0.3333, 0.1878], ["C", 0.8333, 0.6667, 0.1878], ["C", 0.8333, 0.1667, 0.1878], ["Si", 1.0, 0.5, 0.2312], ["Si", 0.1667, 0.8333, 0.2312], ["Si", 0.0, 0.0, 0.2312], ["Si", 0.1667, 0.3333, 0.2312], ["Si", 0.3333, 0.6667, 0.2312], ["Si", 0.3333, 0.1667, 0.2312], ["Si", 0.5, 0.5, 0.2312], ["Si", 0.6667, 0.8333, 0.2312], ["Si", 0.5, 1.0, 0.2312], ["Si", 0.6667, 0.3333, 0.2312], ["Si", 0.8333, 0.6667, 0.2312], ["Si", 0.8333, 0.1667, 0.2312], ["C", 0.1667, 0.6667, 0.2457], ["C", 0.3333, 0.0, 0.2457], ["C", 0.1667, 0.1667, 0.2457], ["C", 0.3333, 0.5, 0.2457], ["C", 0.5, 0.8333, 0.2457], ["C", 0.5, 0.3333, 0.2457], ["C", 0.6667, 0.6667, 0.2457], ["C", 0.8333, 0.0, 0.2457], ["C", 0.6667, 0.1667, 0.2457], ["C", 0.8333, 0.5, 0.2457], ["C", 0.0, 0.8333, 0.2457], ["C", 0.0, 0.3333, 0.2457], ["H", 0.1667, 0.6667, 0.2703], ["H", 0.3333, 0.0, 0.2703], ["H", 0.1667, 0.1667, 0.2703], ["H", 0.3333, 0.5, 0.2703], ["H", 0.5, 0.8333, 0.2703], ["H", 0.5, 0.3333, 0.2703], ["H", 0.6667, 0.6667, 0.2703], ["H", 0.8333, 0.0, 0.2703], ["H", 0.6667, 0.1667, 0.2703], ["H", 0.8333, 0.5, 0.2703], ["H", 0.0, 0.8333, 0.2703], ["H", 0.0, 0.3333, 0.2703], ["O", 0.53, 0.7633, 0.8477], ["O", 0.854, 0.6124, 0.7273], ["O", 0.7766, 0.72, 0.8398], ["Hf", 0.8649, 0.4779, 0.7597], ["Be", 0.1947, 0.0206, 0.8646], ["Hf", 0.9934, 0.3113, 0.9329], ["O", 0.6841, 0.0983, 0.7163], ["O", 0.9372, 0.8751, 0.7103], ["Hf", 0.8469, 0.003, 0.6944], ["O", 0.0065, 0.501, 0.6667], ["O", 0.9838, 0.8953, 0.778], ["O", 0.2992, 0.7766, 0.7802], ["Be", 0.1879, 0.6435, 0.799], ["Be", 0.3291, 0.8797, 0.8712], ["O", 0.365, 0.4342, 0.8949], ["O", 0.3619, 0.6857, 0.9626], ["O", 0.9187, 0.362, 0.7315], ["Hf", 0.5981, 0.5668, 0.8113], ["O", 0.6072, 0.4191, 0.8416], ["O", 0.3511, 0.1781, 0.9631], ["O", 0.0016, 0.6446, 0.9114], ["O", 0.1574, 0.4987, 0.9135], ["O", 0.1408, 0.8507, 0.7408], ["O", 0.6811, 0.8519, 0.9611], ["Hf", 0.82, 0.7747, 0.7475], ["O", 0.2744, 0.0707, 0.7907], ["O", 0.9642, 0.4657, 0.9622], ["Be", 0.405, 0.0586, 0.9024], ["Be", 0.1376, 0.6286, 0.9034], ["Be", 0.1714, 0.7266, 0.7535], ["O", 0.6642, 0.3132, 0.6695], ["O", 0.007, 0.0371, 0.6651], ["O", 0.2816, 0.4698, 0.7155], ["Hf", 0.8762, 0.9666, 0.9284], ["O", 0.1704, 0.3546, 0.9627], ["O", 0.8476, 0.1585, 0.9624], ["Hf", 0.0411, 0.7543, 0.7014], ["Hf", 0.2311, 0.2396, 0.7008], ["Be", 0.5351, 0.9784, 0.735], ["O", 0.8308, 0.3026, 0.7868], ["O", 0.7005, 0.9486, 0.9047], ["O", 0.9972, 0.9944, 0.9645], ["Hf", 0.3511, 0.6025, 0.8633], ["Hf", 0.9072, 0.93, 0.8181], ["Be", 0.0108, 0.7725, 0.9376], ["O", 0.9988, 0.1572, 0.9097], ["O", 0.708, 0.5224, 0.8972], ["O", 0.549, 0.2086, 0.7972], ["O", 0.8523, 0.6583, 0.9607], ["O", 0.8466, 0.0452, 0.788], ["O", 0.4364, 0.0453, 0.7454], ["O", 0.8104, 0.1536, 0.6659], ["O", 0.0005, 0.1915, 0.7175], ["Hf", 0.2897, 0.2465, 0.8155], ["Hf", 0.8079, 0.4819, 0.9319], ["O", 0.6733, 0.8394, 0.6684], ["O", 0.0807, 0.1652, 0.8233], ["Hf", 0.493, 0.3649, 0.8802], ["O", 0.9805, 0.3277, 0.8551], ["O", 0.6856, 0.7615, 0.7868], ["O", 0.2594, 0.9645, 0.8873], ["O", 0.8319, 0.6422, 0.6691], ["Hf", 0.4244, 0.9827, 0.7932], ["Hf", 0.9058, 0.6999, 0.8709], ["O", 0.1577, 0.3399, 0.6666], ["Be", 0.1481, 0.9833, 0.7606], ["Hf", 0.0812, 0.4364, 0.7018], ["Hf", 0.4457, 0.2336, 0.7531], ["Be", 0.4198, 0.8544, 0.6831], ["O", 0.5983, 0.9795, 0.7713], ["O", 0.6574, 0.3542, 0.7369], ["O", 0.242, 0.7132, 0.8773], ["O", 0.4626, 0.825, 0.7151], ["Hf", 0.4662, 0.6434, 0.7012], ["Hf", 0.655, 0.4717, 0.7004], ["O", 0.4888, 0.2225, 0.9111], ["O", 0.3064, 0.1693, 0.6668], ["O", 0.0527, 0.6034, 0.779], ["O", 0.3987, 0.4664, 0.8361], ["Be", 0.9698, 0.187, 0.8433], ["O", 0.442, 0.3404, 0.7137], ["O", 0.3202, 0.1864, 0.8564], ["O", 0.6999, 0.201, 0.8563], ["O", 0.13, 0.633, 0.7199], ["O", 0.1428, 0.826, 0.9598], ["O", 0.931, 0.8302, 0.91], ["O", 0.502, 0.0027, 0.9623], ["O", 0.7452, 0.5205, 0.791], ["Be", 0.6665, 0.1486, 0.6825], ["O", 0.1796, 0.8378, 0.6668], ["O", 0.44, 0.3871, 0.7839], ["O", 0.8303, 0.032, 0.8482], ["O", 0.356, 0.6967, 0.6662], ["O", 0.7619, 0.9266, 0.7379], ["Be", 0.8443, 0.298, 0.8741], ["O", 0.4897, 0.4978, 0.9619], ["Hf", 0.5262, 0.8674, 0.9339], ["Hf", 0.3437, 0.5132, 0.9356], ["Be", 0.4916, 0.2355, 0.9469], ["O", 0.0457, 0.9047, 0.8497], ["O", 0.2189, 0.1314, 0.7391], ["Be", 0.0383, 0.4849, 0.8429], ["O", 0.5108, 0.0061, 0.6667], ["O", 0.5121, 0.5204, 0.6681], ["O", 0.9165, 0.5278, 0.8481], ["O", 0.4461, 0.6884, 0.9077], ["O", 0.6492, 0.3337, 0.9621], ["O", 0.1917, 0.5638, 0.8282], ["O", 0.8434, 0.336, 0.9082], ["Be", 0.6959, 0.9099, 0.7755], ["Hf", 0.7213, 0.337, 0.8214], ["O", 0.4315, 0.9468, 0.8393], ["Hf", 0.8282, 0.1598, 0.7527], ["Hf", 0.6243, 0.9732, 0.8624], ["O", 0.4797, 0.9654, 0.8976], ["O", 0.624, 0.6319, 0.7236]]}, "structure_after_r2scan": {"lattice_angstrom": [[9.228, 5.328, 0.0], [-9.228, 5.328, 0.0], [0.0, 0.0, 43.552]], "sites_fractional": [["Si", 0.0004, 0.5002, 0.6294], ["Si", 0.1688, 0.8355, 0.6293], ["Si", 0.0032, 0.0067, 0.6285], ["Si", 0.1641, 0.3334, 0.6288], ["Si", 0.3362, 0.6709, 0.6283], ["Si", 0.3293, 0.1676, 0.6299], ["Si", 0.5015, 0.503, 0.6299], ["Si", 0.6689, 0.834, 0.6298], ["Si", 0.501, 0.0016, 0.6285], ["Si", 0.6663, 0.3303, 0.6306], ["Si", 0.8328, 0.6624, 0.6312], ["Si", 0.8312, 0.1653, 0.6284], ["C", 0.1675, 0.6676, 0.615], ["C", 0.3342, 0.0024, 0.6153], ["C", 0.1676, 0.1701, 0.6137], ["C", 0.3338, 0.5015, 0.6156], ["C", 0.5028, 0.8356, 0.6145], ["C", 0.5006, 0.3345, 0.6165], ["C", 0.6687, 0.6674, 0.6157], ["C", 0.8331, 1.0, 0.6145], ["C", 0.666, 0.1671, 0.6145], ["C", 0.8326, 0.4979, 0.6155], ["C", 0.9993, 0.8338, 0.6165], ["C", 0.9982, 0.3331, 0.6148], ["Si", 0.1667, 0.6667, 0.5715], ["Si", 0.3334, 0.0005, 0.5717], ["Si", 0.1668, 0.1673, 0.5711], ["Si", 0.3335, 0.5001, 0.5717], ["Si", 0.5009, 0.8338, 0.5713], ["Si", 0.5003, 0.3336, 0.5722], ["Si", 0.6674, 0.6668, 0.5719], ["Si", 0.833, 0.9997, 0.5713], ["Si", 0.6664, 0.167, 0.5713], ["Si", 0.8328, 0.4993, 0.5719], ["Si", 0.9993, 0.833, 0.5722], ["Si", 0.9994, 0.333, 0.5714], ["C", 0.1667, 0.5, 0.5571], ["C", 0.3333, 0.8333, 0.5571], ["C", 0.1667, 1.0, 0.5571], ["C", 0.3333, 0.3333, 0.5571], ["C", 0.5, 0.6667, 0.5571], ["C", 0.5, 0.1667, 0.5571], ["C", 0.6667, 0.5, 0.5571], ["C", 0.8333, 0.8333, 0.5571], ["C", 0.6667, 1.0, 0.5571], ["C", 0.8333, 0.3333, 0.5571], ["C", 0.0, 0.6667, 0.5571], ["C", 0.0, 0.1667, 0.5571], ["Si", 0.1667, 0.5, 0.5136], ["Si", 0.3333, 0.8333, 0.5136], ["Si", 0.1667, 1.0, 0.5136], ["Si", 0.3333, 0.3333, 0.5136], ["Si", 0.5, 0.6667, 0.5136], ["Si", 0.5, 0.1667, 0.5136], ["Si", 0.6667, 0.5, 0.5136], ["Si", 0.8333, 0.8333, 0.5136], ["Si", 0.6667, 1.0, 0.5136], ["Si", 0.8333, 0.3333, 0.5136], ["Si", 0.0, 0.6667, 0.5136], ["Si", 0.0, 0.1667, 0.5136], ["C", 0.1667, 0.6667, 0.4991], ["C", 0.3333, 0.0, 0.4991], ["C", 0.1667, 0.1667, 0.4991], ["C", 0.3333, 0.5, 0.4991], ["C", 0.5, 0.8333, 0.4991], ["C", 0.5, 0.3333, 0.4991], ["C", 0.6667, 0.6667, 0.4991], ["C", 0.8333, 0.0, 0.4991], ["C", 0.6667, 0.1667, 0.4991], ["C", 0.8333, 0.5, 0.4991], ["C", 0.0, 0.8333, 0.4991], ["C", 0.0, 0.3333, 0.4991], ["Si", 0.1667, 0.6667, 0.4558], ["Si", 0.3333, 0.0, 0.4558], ["Si", 0.1667, 0.1667, 0.4558], ["Si", 0.3333, 0.5, 0.4558], ["Si", 0.5, 0.8333, 0.4558], ["Si", 0.5, 0.3333, 0.4558], ["Si", 0.6667, 0.6667, 0.4558], ["Si", 0.8333, 0.0, 0.4558], ["Si", 0.6667, 0.1667, 0.4558], ["Si", 0.8333, 0.5, 0.4558], ["Si", 0.0, 0.8333, 0.4558], ["Si", 0.0, 0.3333, 0.4558], ["C", 1.0, 0.5, 0.4415], ["C", 0.1667, 0.8333, 0.4415], ["C", 0.0, 0.0, 0.4415], ["C", 0.1667, 0.3333, 0.4415], ["C", 0.3333, 0.6667, 0.4415], ["C", 0.3333, 0.1667, 0.4415], ["C", 0.5, 0.5, 0.4415], ["C", 0.6667, 0.8333, 0.4415], ["C", 0.5, 1.0, 0.4415], ["C", 0.6667, 0.3333, 0.4415], ["C", 0.8333, 0.6667, 0.4415], ["C", 0.8333, 0.1667, 0.4415], ["Si", 1.0, 0.5, 0.398], ["Si", 0.1667, 0.8333, 0.398], ["Si", 0.0, 0.0, 0.398], ["Si", 0.1667, 0.3333, 0.398], ["Si", 0.3333, 0.6667, 0.398], ["Si", 0.3333, 0.1667, 0.398], ["Si", 0.5, 0.5, 0.398], ["Si", 0.6667, 0.8333, 0.398], ["Si", 0.5, 1.0, 0.398], ["Si", 0.6667, 0.3333, 0.398], ["Si", 0.8333, 0.6667, 0.398], ["Si", 0.8333, 0.1667, 0.398], ["C", 0.1667, 0.6667, 0.3835], ["C", 0.3333, 0.0, 0.3835], ["C", 0.1667, 0.1667, 0.3835], ["C", 0.3333, 0.5, 0.3835], ["C", 0.5, 0.8333, 0.3835], ["C", 0.5, 0.3333, 0.3835], ["C", 0.6667, 0.6667, 0.3835], ["C", 0.8333, 0.0, 0.3835], ["C", 0.6667, 0.1667, 0.3835], ["C", 0.8333, 0.5, 0.3835], ["C", 0.0, 0.8333, 0.3835], ["C", 0.0, 0.3333, 0.3835], ["H", 0.1667, 0.6667, 0.3589], ["H", 0.3333, 0.0, 0.3589], ["H", 0.1667, 0.1667, 0.3589], ["H", 0.3333, 0.5, 0.3589], ["H", 0.5, 0.8333, 0.3589], ["H", 0.5, 0.3333, 0.3589], ["H", 0.6667, 0.6667, 0.3589], ["H", 0.8333, 0.0, 0.3589], ["H", 0.6667, 0.1667, 0.3589], ["H", 0.8333, 0.5, 0.3589], ["H", 0.0, 0.8333, 0.3589], ["H", 0.0, 0.3333, 0.3589], ["Si", 0.9939, 0.4925, 0.9995], ["Si", 0.1614, 0.8312, 0.9967], ["Si", 0.9995, 0.9977, 0.0012], ["Si", 0.1663, 0.3335, 0.0011], ["Si", 0.3357, 0.6688, 0.0005], ["Si", 0.3328, 0.1653, 0.9999], ["Si", 0.4991, 0.498, 0.9997], ["Si", 0.6699, 0.8348, 0.9997], ["Si", 0.4973, 0.9995, 0.9997], ["Si", 0.6622, 0.331, 0.001], ["Si", 0.8366, 0.665, 0.9989], ["Si", 0.8334, 0.1623, 0.0002], ["C", 0.164, 0.6639, 0.0122], ["C", 0.3295, 0.9961, 0.0136], ["C", 0.1667, 0.1667, 0.0141], ["C", 0.3337, 0.5006, 0.0145], ["C", 0.5021, 0.8346, 0.0143], ["C", 0.4986, 0.3329, 0.0151], ["C", 0.6683, 0.6659, 0.0127], ["C", 0.8329, 0.9981, 0.0153], ["C", 0.6663, 0.1657, 0.0137], ["C", 0.8309, 0.4974, 0.0142], ["C", 0.999, 0.8307, 0.0144], ["C", 0.9987, 0.3307, 0.0148], ["Si", 0.1659, 0.6662, 0.0568], ["Si", 0.3319, 0.9986, 0.0571], ["Si", 0.1668, 0.1667, 0.0577], ["Si", 0.3333, 0.5, 0.0579], ["Si", 0.5006, 0.8338, 0.0577], ["Si", 0.4997, 0.3334, 0.058], ["Si", 0.6674, 0.6667, 0.0571], ["Si", 0.8329, 0.9994, 0.0581], ["Si", 0.6665, 0.1664, 0.0575], ["Si", 0.8328, 0.4997, 0.0577], ["Si", 0.9998, 0.8325, 0.0575], ["Si", 0.9997, 0.3328, 0.0579], ["C", 0.1667, 0.5, 0.0721], ["C", 0.3333, 0.8333, 0.0721], ["C", 0.1667, 1.0, 0.0721], ["C", 0.3333, 0.3333, 0.0721], ["C", 0.5, 0.6667, 0.0721], ["C", 0.5, 0.1667, 0.0721], ["C", 0.6667, 0.5, 0.0721], ["C", 0.8333, 0.8333, 0.0721], ["C", 0.6667, 1.0, 0.0721], ["C", 0.8333, 0.3333, 0.0721], ["C", 0.0, 0.6667, 0.0721], ["C", 0.0, 0.1667, 0.0721], ["Si", 0.1667, 0.5, 0.1156], ["Si", 0.3333, 0.8333, 0.1156], ["Si", 0.1667, 1.0, 0.1156], ["Si", 0.3333, 0.3333, 0.1156], ["Si", 0.5, 0.6667, 0.1156], ["Si", 0.5, 0.1667, 0.1156], ["Si", 0.6667, 0.5, 0.1156], ["Si", 0.8333, 0.8333, 0.1156], ["Si", 0.6667, 1.0, 0.1156], ["Si", 0.8333, 0.3333, 0.1156], ["Si", 0.0, 0.6667, 0.1156], ["Si", 0.0, 0.1667, 0.1156], ["C", 0.1667, 0.6667, 0.1301], ["C", 0.3333, 0.0, 0.1301], ["C", 0.1667, 0.1667, 0.1301], ["C", 0.3333, 0.5, 0.1301], ["C", 0.5, 0.8333, 0.1301], ["C", 0.5, 0.3333, 0.1301], ["C", 0.6667, 0.6667, 0.1301], ["C", 0.8333, 0.0, 0.1301], ["C", 0.6667, 0.1667, 0.1301], ["C", 0.8333, 0.5, 0.1301], ["C", 0.0, 0.8333, 0.1301], ["C", 0.0, 0.3333, 0.1301], ["Si", 0.1667, 0.6667, 0.1734], ["Si", 0.3333, 0.0, 0.1734], ["Si", 0.1667, 0.1667, 0.1734], ["Si", 0.3333, 0.5, 0.1734], ["Si", 0.5, 0.8333, 0.1734], ["Si", 0.5, 0.3333, 0.1734], ["Si", 0.6667, 0.6667, 0.1734], ["Si", 0.8333, 0.0, 0.1734], ["Si", 0.6667, 0.1667, 0.1734], ["Si", 0.8333, 0.5, 0.1734], ["Si", 0.0, 0.8333, 0.1734], ["Si", 0.0, 0.3333, 0.1734], ["C", 1.0, 0.5, 0.1878], ["C", 0.1667, 0.8333, 0.1878], ["C", 0.0, 0.0, 0.1878], ["C", 0.1667, 0.3333, 0.1878], ["C", 0.3333, 0.6667, 0.1878], ["C", 0.3333, 0.1667, 0.1878], ["C", 0.5, 0.5, 0.1878], ["C", 0.6667, 0.8333, 0.1878], ["C", 0.5, 1.0, 0.1878], ["C", 0.6667, 0.3333, 0.1878], ["C", 0.8333, 0.6667, 0.1878], ["C", 0.8333, 0.1667, 0.1878], ["Si", 1.0, 0.5, 0.2312], ["Si", 0.1667, 0.8333, 0.2312], ["Si", 0.0, 0.0, 0.2312], ["Si", 0.1667, 0.3333, 0.2312], ["Si", 0.3333, 0.6667, 0.2312], ["Si", 0.3333, 0.1667, 0.2312], ["Si", 0.5, 0.5, 0.2312], ["Si", 0.6667, 0.8333, 0.2312], ["Si", 0.5, 1.0, 0.2312], ["Si", 0.6667, 0.3333, 0.2312], ["Si", 0.8333, 0.6667, 0.2312], ["Si", 0.8333, 0.1667, 0.2312], ["C", 0.1667, 0.6667, 0.2457], ["C", 0.3333, 0.0, 0.2457], ["C", 0.1667, 0.1667, 0.2457], ["C", 0.3333, 0.5, 0.2457], ["C", 0.5, 0.8333, 0.2457], ["C", 0.5, 0.3333, 0.2457], ["C", 0.6667, 0.6667, 0.2457], ["C", 0.8333, 0.0, 0.2457], ["C", 0.6667, 0.1667, 0.2457], ["C", 0.8333, 0.5, 0.2457], ["C", 0.0, 0.8333, 0.2457], ["C", 0.0, 0.3333, 0.2457], ["H", 0.1667, 0.6667, 0.2703], ["H", 0.3333, 0.0, 0.2703], ["H", 0.1667, 0.1667, 0.2703], ["H", 0.3333, 0.5, 0.2703], ["H", 0.5, 0.8333, 0.2703], ["H", 0.5, 0.3333, 0.2703], ["H", 0.6667, 0.6667, 0.2703], ["H", 0.8333, 0.0, 0.2703], ["H", 0.6667, 0.1667, 0.2703], ["H", 0.8333, 0.5, 0.2703], ["H", 0.0, 0.8333, 0.2703], ["H", 0.0, 0.3333, 0.2703], ["O", 0.5239, 0.7519, 0.8481], ["O", 0.85, 0.6032, 0.7269], ["O", 0.7719, 0.7099, 0.8399], ["Hf", 0.8607, 0.4702, 0.7598], ["Be", 0.1905, 0.0113, 0.8642], ["Hf", 0.9896, 0.3041, 0.9331], ["O", 0.6829, 0.0915, 0.7164], ["O", 0.9345, 0.8669, 0.71], ["Hf", 0.8458, 0.9955, 0.6944], ["O", 0.0062, 0.5014, 0.667], ["O", 0.9814, 0.8877, 0.7779], ["O", 0.2951, 0.766, 0.7799], ["Be", 0.1832, 0.6346, 0.799], ["Be", 0.3246, 0.8703, 0.871], ["O", 0.3668, 0.4279, 0.8953], ["O", 0.3593, 0.6804, 0.9625], ["O", 0.9144, 0.3554, 0.7313], ["Hf", 0.5937, 0.5578, 0.8112], ["O", 0.6003, 0.4084, 0.8412], ["O", 0.3489, 0.1745, 0.9632], ["O", 0.9998, 0.6376, 0.9115], ["O", 0.1541, 0.4894, 0.9127], ["O", 0.1354, 0.8402, 0.7408], ["O", 0.6788, 0.8487, 0.9612], ["Hf", 0.818, 0.7667, 0.7472], ["O", 0.2714, 0.062, 0.7901], ["O", 0.9621, 0.4609, 0.9621], ["Be", 0.3976, 0.0467, 0.9028], ["Be", 0.1334, 0.6191, 0.9029], ["Be", 0.1664, 0.7174, 0.7536], ["O", 0.6624, 0.312, 0.6691], ["O", 0.0084, 0.0355, 0.6654], ["O", 0.277, 0.462, 0.7156], ["Hf", 0.8721, 0.9582, 0.9284], ["O", 0.1677, 0.3509, 0.9628], ["O", 0.8452, 0.1555, 0.9627], ["Hf", 0.0379, 0.7435, 0.7009], ["Hf", 0.2272, 0.2316, 0.7003], ["Be", 0.5347, 0.9715, 0.7352], ["O", 0.8263, 0.2952, 0.7867], ["O", 0.6953, 0.9393, 0.9047], ["O", 0.9936, 0.9911, 0.9643], ["Hf", 0.3457, 0.5915, 0.8637], ["Hf", 0.9012, 0.9194, 0.8177], ["Be", 0.0095, 0.766, 0.9374], ["O", 0.9935, 0.1494, 0.9098], ["O", 0.7035, 0.5123, 0.8971], ["O", 0.5444, 0.1982, 0.7975], ["O", 0.8507, 0.654, 0.9606], ["O", 0.8461, 0.0392, 0.7878], ["O", 0.4348, 0.0377, 0.745], ["O", 0.8113, 0.1521, 0.6662], ["O", 0.9984, 0.1854, 0.7177], ["Hf", 0.2859, 0.2381, 0.8155], ["Hf", 0.8055, 0.4762, 0.9321], ["O", 0.6743, 0.8377, 0.6681], ["O", 0.0769, 0.1572, 0.8232], ["Hf", 0.4898, 0.354, 0.8804], ["O", 0.9718, 0.317, 0.8544], ["O", 0.6856, 0.756, 0.7869], ["O", 0.2531, 0.954, 0.8872], ["O", 0.8294, 0.6391, 0.6689], ["Hf", 0.4195, 0.973, 0.7927], ["Hf", 0.9029, 0.6923, 0.8706], ["O", 0.1557, 0.3355, 0.6665], ["Be", 0.1445, 0.9741, 0.7602], ["Hf", 0.0769, 0.4286, 0.7015], ["Hf", 0.4414, 0.2254, 0.7524], ["Be", 0.4251, 0.8497, 0.6832], ["O", 0.5962, 0.9716, 0.7714], ["O", 0.6526, 0.3472, 0.7366], ["O", 0.2372, 0.7042, 0.8768], ["O", 0.4636, 0.819, 0.7153], ["Hf", 0.4613, 0.6337, 0.7015], ["Hf", 0.6511, 0.4645, 0.7], ["O", 0.4834, 0.2103, 0.9112], ["O", 0.3081, 0.1668, 0.6666], ["O", 0.048, 0.5961, 0.7792], ["O", 0.3929, 0.4564, 0.8358], ["Be", 0.9629, 0.1768, 0.8424], ["O", 0.4378, 0.3344, 0.7134], ["O", 0.3166, 0.1762, 0.8562], ["O", 0.6924, 0.1908, 0.8567], ["O", 0.1282, 0.6243, 0.7202], ["O", 0.1412, 0.8232, 0.9598], ["O", 0.9282, 0.8228, 0.91], ["O", 0.4987, 0.9997, 0.962], ["O", 0.7403, 0.5118, 0.7911], ["Be", 0.6662, 0.1394, 0.6826], ["O", 0.1754, 0.8346, 0.6667], ["O", 0.4362, 0.3766, 0.7837], ["O", 0.8234, 0.0222, 0.8475], ["O", 0.3565, 0.6931, 0.6662], ["O", 0.7604, 0.919, 0.738], ["Be", 0.8378, 0.2868, 0.8744], ["O", 0.4887, 0.4959, 0.9621], ["Hf", 0.5219, 0.8611, 0.9343], ["Hf", 0.3416, 0.5068, 0.9358], ["Be", 0.4891, 0.2255, 0.947], ["O", 0.0425, 0.896, 0.8491], ["O", 0.215, 0.121, 0.7383], ["Be", 0.0328, 0.4756, 0.8424], ["O", 0.5118, 0.002, 0.6669], ["O", 0.5091, 0.5164, 0.668], ["O", 0.9151, 0.523, 0.8481], ["O", 0.4409, 0.6819, 0.9079], ["O", 0.6464, 0.3289, 0.9621], ["O", 0.1865, 0.5535, 0.8279], ["O", 0.8399, 0.329, 0.9082], ["Be", 0.6957, 0.9038, 0.7748], ["Hf", 0.7153, 0.3261, 0.8215], ["O", 0.427, 0.9376, 0.839], ["Hf", 0.8281, 0.1542, 0.7527], ["Hf", 0.6188, 0.9621, 0.8626], ["O", 0.4726, 0.9544, 0.8975], ["O", 0.6203, 0.6251, 0.7237]]}, "definitions": "The barrier for holes is the channel's valence edge less the insulator's, and that for electrons is the insulator's conduction edge less the channel's. By our own rule, the glass's valence edge passes over one filled level for every 20 anions, which in oxides usually puts it 0.2 to 0.7 eV under the highest, and with nitrogen can put it further. Its conduction edge passes over up to as many empty levels that are spread over fewer than ten atoms.", "run_times": ["r²SCAN and HSE06 on the channel's crystal (8 atoms): 8 s on 16 vCPUs (Intel Xeon).", "melt, quench and vibrations of the glass with PET-MAD, 6 runs (112 atoms): 1,056 to 1,323 s each on 4 vCPUs (Intel Xeon).", "r²SCAN relaxation of the glass in the DFT code, 6 runs (112 atoms): 329 to 565 s each on 16 vCPUs (Intel Xeon).", "levels of the glass in the DFT code, once with HSE06 and twice with dielectric-dependent PBE0, 6 runs (112 atoms): 555 to 1,049 s each on 16 vCPUs (Intel Xeon).", "melt and quench of the insulator on the channel with PET-MAD, 10 runs (284 atoms): 1,128 to 2,516 s each on 16 vCPUs (AMD EPYC).", "r²SCAN relaxation of the stack in the DFT code, 10 runs (380 atoms): 295 to 687 s each on 16 vCPUs (Intel Xeon)."]}